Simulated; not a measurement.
{"material": "amorphous SiO₂/largely crystalline HfO₂ with an oxide layer of 50% Mo and 50% Ti", "family": "dipole layers between amorphous silica and largely crystalline hafnia", "design": {"dopant": "Mo", "codopant": "Ti", "share": 50}, "added_cations_1e14_per_cm2": {"Mo": 3.63, "Ti": 3.63}, "method": "Learned potentials made this structure. NEP89 quenched the two films, and PET-MAD relaxed them, and then, with every mass set to 25 u, melted the middle of the stack at 5000 K, held it at 3200 K for 4.5 ps, cooled it to 1400 K in 9 ps and then to 100 K, and relaxed it. r²SCAN at 500 eV (PAW, Γ point, dipole correction) then relaxed it for up to 12 steps, towards 0.12 eV/Å. Atoms tagged 0 stayed where the potentials put them, and those tagged 2 moved as one body. The undoped stacks' and crystalline oxides' values were calculated beforehand in the DFT code, with the same PAW files. A threshold shift is the vacuum step of a blank, which is the same stack with a layer of HfO₂, less this stack's.", "check_against_measurements": "This method missed its check: for six elements, differences between mean shifts were 0.32 V off, where 0.25 was allowed and predicting no change gives 0.44. That supports a large change's direction, and not its size. The other quantities are unchecked. No measured shift was compared for Mo. Measured with Ti alone, in other stacks: about +0.25 V for 1 nm of its oxide (Maeng et al., Applied Physics Letters 96, 082905, 2010).", "limits": "There is no silicon channel, gate metal or fixed charge, and the layer was put at the interface by hand. The potentials have no explicit long-range electrostatics. PET-MAD's energies favour large dipoles more than r²SCAN's do, so it probably exaggerates differences between layers. The slab's free faces can set its gap. The melt's height is fixed by an assumed volume for each oxide, which the added thickness mostly repeats.", "note": "This is one small glass. Its step scatters from glass to glass by 0.6 to 1.2 V, depending on the layer, so only the mean of many is a prediction. A state's shares are as the DFT code divides it among the atoms, and another division would give other shares.", "zero_of_the_shifts": "The blank only adds HfO₂ to HfO₂, which should shift nothing, yet its vacuum step lies 0.26 ± 0.05 V from that of the stack with no layer, for an unknown cause. So the zero of these shifts is unsure by about that much, and those from the blank were mostly more negative than the measured ones.", "threshold_shift_of_all_cells_V": {"mean": -0.268, "standard_error": 0.067, "cells": 127, "mean_from_the_stack_with_no_layer": -0.002}, "r2SCAN": {"vacuum_step_hafnia_less_silica_eV": -1.466, "slab_gap_eV": 2.573, "highest_filled_state_shares": {"Si": 0.0, "O": 0.95, "Hf": 0.04, "Ti": 0.0, "Mo": 0.0}, "lowest_empty_state_shares": {"Si": 0.0, "O": 0.34, "Hf": 0.02, "Ti": 0.12, "Mo": 0.52}, "threshold_shift_V": -0.617, "largest_force_left_eV_per_angstrom": 0.11, "dopants": {"Mo": {"effective_coordination_number": 4.06, "oxygen_bond_angstrom": 1.802, "share_of_its_oxygens_on_Si": 0.11, "share_of_its_oxygens_on_Hf": 0.56}, "Ti": {"effective_coordination_number": 4.4, "oxygen_bond_angstrom": 1.89, "share_of_its_oxygens_on_Si": 0.21, "share_of_its_oxygens_on_Hf": 0.63}}, "Si_O_Si_bridges": 44, "oxygens_on_one_Si": 8, "O_O_bonds": 0}, "structure_from_the_learned_potentials": {"cell_angstrom": [10.5, 10.5, 30.0], "elements": "Si Si Si O O Si O Si O O O O O Si O Si O Si O O O Si O O Si O O O O O Si Si Si O Si Si O Si O O O O Si O Si O O O O O Si Si O O O Si Si O O O Si O O Si O O O O O O O O Hf O O O Hf O O O O O O O O O O O Hf Hf O O O O Hf O Hf Hf Hf Hf Hf O O O O Hf O Hf O Hf Hf O O O O Hf O O Hf O Hf Hf Hf O O Hf Hf O Hf Hf O O O O Hf O O O O O O O O O Ti O Ti Mo Ti Mo O O O Ti O O O O O O Mo O O O O O O O O O O Mo", "tags": "1000001001111010101000100000111111001100000110100011111111101111011010001222122122122221111112211121212112121222112111222112211122122121112212211111111111111111111111111111", "positions_angstrom": [[4.481, 3.778, 13.518], [4.351, 6.326, 8.943], [2.448, 8.462, 8.094], [2.838, 4.144, 6.254], [7.627, 9.33, 5.396], [5.653, 1.527, 7.844], [5.123, 0.784, 9.167], [7.677, 0.293, 6.091], [6.146, 0.677, 6.524], [3.977, 2.676, 12.377], [7.869, 7.82, 12.321], [3.806, 6.328, 10.463], [1.788, 8.931, 11.868], [7.079, 5.138, 6.196], [8.916, 1.009, 9.852], [1.261, 4.443, 6.504], [2.423, 3.646, 10.307], [0.442, 7.311, 6.445], [4.203, 9.508, 10.945], [1.574, 8.473, 6.711], [0.241, 3.421, 5.703], [9.214, 2.897, 6.019], [0.791, 5.32, 18.707], [8.537, 1.519, 5.36], [8.112, 7.9, 6.026], [5.745, 7.101, 8.785], [7.882, 7.853, 7.647], [10.353, 6.924, 7.896], [10.398, 3.846, 10.799], [10.072, 10.108, 11.894], [0.359, 7.25, 9.458], [0.211, 8.621, 12.021], [7.527, 6.42, 11.607], [1.119, 5.972, 10.058], [7.291, 6.694, 8.636], [4.309, 4.074, 6.933], [6.04, 9.139, 13.69], [7.589, 9.187, 13.108], [3.362, 9.729, 8.442], [4.557, 2.524, 7.245], [8.149, 4.062, 5.635], [8.451, 0.153, 7.509], [8.473, 1.536, 8.377], [10.057, 7.812, 10.75], [3.829, 0.057, 9.766], [7.405, 5.312, 7.788], [1.394, 8.47, 9.284], [3.285, 7.091, 8.008], [7.002, 2.208, 8.447], [9.685, 7.836, 5.592], [3.314, 9.078, 12.232], [10.34, 3.1, 12.285], [7.973, 6.49, 10.052], [3.837, 5.153, 12.922], [9.141, 2.017, 12.192], [8.92, 0.628, 11.426], [2.667, 2.469, 11.418], [1.337, 2.424, 12.383], [5.105, 9.903, 19.047], [4.376, 4.826, 8.367], [4.364, 6.341, 11.982], [3.908, 7.682, 12.756], [5.946, 6.252, 11.77], [1.079, 4.396, 9.776], [0.984, 4.418, 8.124], [2.841, 1.123, 10.5], [9.883, 3.765, 13.753], [9.368, 2.627, 7.617], [7.576, 10.433, 12.056], [7.318, 6.586, 5.462], [1.026, 5.926, 5.866], [5.529, 4.662, 6.007], [1.258, 9.919, 20.485], [3.802, 6.426, 22.817], [6.29, 1.18, 24.576], [3.803, 9.926, 22.819], [6.475, 2.914, 20.61], [6.332, 6.426, 22.62], [1.085, 6.422, 22.641], [5.852, 1.284, 14.857], [6.289, 4.678, 24.574], [3.49, 1.172, 24.637], [7.698, 4.432, 20.18], [8.73, 8.174, 24.64], [1.044, 4.673, 24.597], [6.29, 8.183, 24.57], [9.059, 2.919, 22.825], [10.18, 1.393, 16.887], [6.613, 9.871, 20.473], [4.093, 8.108, 19.292], [5.268, 8.146, 20.973], [10.4, 4.814, 20.967], [5.245, 4.728, 21.007], [6.332, 9.933, 22.616], [2.341, 6.423, 24.22], [8.529, 6.522, 19.088], [1.18, 6.49, 20.516], [9.397, 4.689, 19.007], [10.177, 1.171, 23.12], [9.124, 1.087, 19.128], [7.582, 9.924, 24.204], [3.082, 7.767, 17.327], [1.086, 9.924, 22.639], [2.692, 2.837, 18.568], [2.518, 4.416, 20.759], [2.341, 2.922, 24.22], [2.625, 8.497, 20.626], [10.174, 4.671, 23.123], [0.721, 7.665, 18.63], [7.582, 6.424, 24.207], [2.341, 9.923, 24.221], [9.059, 9.922, 22.823], [10.488, 8.197, 20.949], [10.216, 2.814, 19.193], [6.334, 2.922, 22.617], [1.289, 2.861, 20.488], [5.152, 1.146, 20.949], [7.686, 1.265, 20.547], [7.582, 2.92, 24.206], [3.49, 8.173, 24.636], [4.921, 4.676, 23.101], [3.892, 4.648, 19.336], [6.761, 6.417, 20.455], [1.086, 2.918, 22.638], [3.805, 2.925, 22.821], [9.491, 7.585, 15.114], [4.011, 1.208, 19.173], [5.125, 2.986, 19.188], [4.92, 8.177, 23.099], [4.922, 1.176, 23.1], [3.502, 10.212, 13.438], [1.045, 8.175, 24.597], [8.728, 4.67, 24.638], [9.309, 4.225, 17.035], [10.175, 8.174, 23.122], [5.359, 6.435, 19.016], [10.381, 1.055, 20.961], [6.09, 3.991, 13.692], [1.046, 1.175, 24.597], [8.732, 1.17, 24.639], [4.611, 9.555, 16.044], [9.06, 6.423, 22.828], [3.488, 4.675, 24.635], [0.917, 9.413, 16.037], [7.922, 4.438, 13.928], [7.722, 8.196, 20.623], [9.822, 3.05, 15.87], [1.19, 0.207, 17.094], [2.741, 3.294, 16.462], [6.472, 2.438, 16.584], [6.069, 4.059, 16.767], [0.028, 10.135, 18.774], [8.2, 5.117, 12.249], [9.157, 8.291, 18.812], [1.143, 3.539, 15.845], [2.458, 1.179, 20.592], [8.461, 9.185, 14.448], [3.811, 3.418, 14.97], [0.767, 6.632, 16.034], [9.08, 8.131, 17.064], [1.773, 6.587, 17.469], [2.321, 1.283, 16.271], [3.001, 5.041, 17.28], [8.016, 9.86, 18.875], [7.986, 2.804, 15.243], [7.627, 2.077, 17.918], [0.017, 7.834, 13.408], [2.882, 6.436, 19.426], [8.318, 5.969, 14.806], [4.982, 1.602, 17.169], [2.471, 10.293, 18.454], [4.967, 10.282, 14.582]]}, "structure_after_r2SCAN": {"cell_angstrom": [10.5, 10.5, 30.0], "elements": "Si Si Si O O Si O Si O O O O O Si O Si O Si O O O Si O O Si O O O O O Si Si Si O Si Si O Si O O O O Si O Si O O O O O Si Si O O O Si Si O O O Si O O Si O O O O O O O O Hf O O O Hf O O O O O O O O O O O Hf Hf O O O O Hf O Hf Hf Hf Hf Hf O O O O Hf O Hf O Hf Hf O O O O Hf O O Hf O Hf Hf Hf O O Hf Hf O Hf Hf O O O O Hf O O O O O O O O O Ti O Ti Mo Ti Mo O O O Ti O O O O O O Mo O O O O O O O O O O Mo", "tags": "1000001001111010101000100000111111001100000110100011111111101111011010001222122122122221111112211121212112121222112111222112211122122121112212211111111111111111111111111111", "positions_angstrom": [[4.576, 3.752, 13.32], [4.351, 6.326, 8.943], [2.448, 8.462, 8.094], [2.838, 4.144, 6.254], [7.627, 9.33, 5.396], [5.653, 1.527, 7.844], [5.138, 0.779, 9.166], [7.677, 0.293, 6.091], [6.146, 0.677, 6.524], [4.075, 2.661, 12.188], [7.909, 7.855, 12.258], [3.809, 6.356, 10.456], [1.809, 8.924, 11.804], [7.079, 5.138, 6.196], [8.959, 1.051, 9.841], [1.261, 4.443, 6.504], [2.454, 3.67, 10.245], [0.442, 7.311, 6.445], [4.229, 9.511, 10.927], [1.574, 8.473, 6.711], [0.241, 3.421, 5.703], [9.214, 2.897, 6.019], [1.02, 5.388, 18.315], [8.537, 1.519, 5.36], [8.112, 7.9, 6.026], [5.745, 7.101, 8.785], [7.882, 7.853, 7.647], [10.353, 6.924, 7.896], [10.423, 3.823, 10.727], [10.123, 10.148, 11.854], [0.357, 7.259, 9.439], [0.228, 8.65, 11.942], [7.557, 6.452, 11.569], [1.107, 5.986, 10.069], [7.291, 6.694, 8.636], [4.309, 4.074, 6.933], [6.035, 9.136, 13.541], [7.604, 9.219, 13.035], [3.362, 9.729, 8.442], [4.557, 2.524, 7.245], [8.149, 4.062, 5.635], [8.451, 0.153, 7.509], [8.473, 1.536, 8.377], [10.033, 7.867, 10.683], [3.842, 0.05, 9.747], [7.405, 5.312, 7.788], [1.401, 8.469, 9.278], [3.285, 7.091, 8.008], [7.002, 2.208, 8.447], [9.685, 7.836, 5.592], [3.322, 9.08, 12.202], [10.414, 3.119, 12.212], [8.003, 6.504, 10.024], [3.879, 5.136, 12.842], [9.219, 2.034, 12.198], [8.964, 0.663, 11.406], [2.707, 2.472, 11.32], [1.41, 2.452, 12.325], [5.317, 10.019, 18.648], [4.376, 4.826, 8.367], [4.392, 6.368, 11.958], [3.902, 7.685, 12.748], [5.977, 6.295, 11.757], [1.101, 4.417, 9.747], [0.984, 4.418, 8.124], [2.817, 1.111, 10.428], [9.991, 3.861, 13.637], [9.368, 2.627, 7.617], [7.611, 10.474, 11.999], [7.318, 6.586, 5.462], [1.026, 5.926, 5.866], [5.529, 4.662, 6.007], [1.519, 10.048, 20.071], [4.045, 6.541, 22.384], [6.532, 1.295, 24.143], [4.045, 10.04, 22.385], [6.702, 3.008, 20.175], [6.575, 6.541, 22.186], [1.328, 6.537, 22.207], [6.002, 1.313, 14.566], [6.532, 4.792, 24.14], [3.733, 1.287, 24.203], [7.925, 4.512, 19.773], [8.972, 8.289, 24.206], [1.287, 4.788, 24.163], [6.532, 8.297, 24.136], [9.302, 3.034, 22.391], [10.326, 1.426, 16.545], [6.82, 9.995, 20.06], [4.297, 8.224, 18.836], [5.499, 8.239, 20.524], [10.646, 4.895, 20.555], [5.494, 4.864, 20.571], [6.574, 10.048, 22.182], [2.584, 6.538, 23.786], [8.752, 6.604, 18.783], [1.43, 6.591, 20.084], [9.619, 4.791, 18.617], [10.42, 1.286, 22.686], [9.35, 1.193, 18.76], [7.825, 10.039, 23.771], [3.28, 7.843, 16.884], [1.329, 10.039, 22.205], [2.848, 2.921, 18.198], [2.763, 4.553, 20.338], [2.584, 3.036, 23.786], [2.842, 8.582, 20.206], [10.417, 4.786, 22.689], [0.962, 7.732, 18.239], [7.825, 6.539, 23.773], [2.584, 10.038, 23.787], [9.301, 10.037, 22.389], [10.684, 8.314, 20.497], [10.426, 2.921, 18.779], [6.577, 3.037, 22.183], [1.515, 3.008, 20.062], [5.387, 1.246, 20.527], [7.917, 1.374, 20.185], [7.825, 3.035, 23.772], [3.732, 8.288, 24.202], [5.163, 4.79, 22.667], [4.145, 4.794, 18.924], [6.974, 6.516, 20.032], [1.329, 3.032, 22.204], [4.048, 3.039, 22.387], [9.485, 7.575, 14.969], [4.208, 1.296, 18.788], [5.292, 3.089, 18.806], [5.162, 8.292, 22.665], [5.164, 1.29, 22.666], [3.497, 10.24, 13.375], [1.288, 8.29, 24.163], [8.971, 4.785, 24.204], [9.44, 4.333, 16.658], [10.418, 8.288, 22.688], [5.585, 6.55, 18.569], [10.616, 1.169, 20.536], [6.174, 3.97, 13.47], [1.288, 1.29, 24.163], [8.974, 1.285, 24.205], [4.77, 9.687, 15.932], [9.302, 6.538, 22.394], [3.731, 4.79, 24.201], [1.116, 9.458, 15.664], [7.95, 4.47, 13.802], [7.956, 8.312, 20.216], [9.984, 3.105, 15.56], [1.349, 0.238, 16.731], [2.875, 3.338, 16.216], [6.607, 2.522, 16.274], [6.219, 4.15, 16.435], [0.233, 10.206, 18.405], [8.28, 5.148, 12.148], [9.358, 8.405, 18.622], [1.286, 3.578, 15.576], [2.685, 1.307, 20.22], [8.457, 9.228, 14.38], [3.983, 3.338, 14.765], [0.861, 6.673, 15.701], [9.278, 8.198, 16.855], [1.971, 6.666, 17.057], [2.462, 1.32, 15.908], [3.205, 5.122, 16.882], [8.228, 9.984, 18.515], [8.106, 2.795, 14.981], [7.746, 2.187, 17.633], [0.012, 7.832, 13.293], [3.117, 6.549, 18.986], [8.253, 6.004, 14.684], [5.088, 1.688, 16.824], [2.673, 10.358, 18.103], [5.032, 10.346, 14.425]]}, "run_times": ["melt and quench of 2 cells with the learned potential PET-MAD, 64 runs (172 atoms): 2,129 to 6,232 s each on 4 vCPUs (AMD EPYC, Intel Xeon).", "r²SCAN relaxation, 128 runs (172 atoms): 163 to 1,168 s each on 16 vCPUs (AMD EPYC, Intel Xeon).", "HSE06 single point, 4 runs (172 atoms): 788 to 1,011 s each on 16 vCPUs (AMD EPYC)."]}